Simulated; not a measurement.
{"formula": "K2SrCr2O8", "space_group": "R-3m", "property": "relaxed structure and formation energy", "method": {"name": "r²SCAN", "program": "dft", "known_error": "On oxides and halides in our tests, it missed measured formation enthalpies by 0.07 eV per atom and volumes by 1% on average. Its competing phases and elements may have used one too. Put on one zero, their energies agreed within 0.13 meV per atom in nine of ten, but about one magnetic run in fifty ended in another state."}, "notes": ["The hull is built from a list of measured and predicted phases of these elements, in the same method. Most of those were relaxed by a learned potential and then loosely by DFT, which in a few left the potential's cell as it was.", "In our tests the cohesive energies of 22 transition metals missed by 0.4 eV per atom on average, and a compound carries its elements' errors in proportion.", "A label such as O1 counts that element's sites, in the structure's order.", "Our list of phases has no other structure of this formula, so none was compared.", "In a chromate or an alkali metal's vanadate, the gap in r²SCAN can be too wide, as four were by 15 to 23% in our tests."], "caution": "Some of these results are doubtful; see the notes after them.", "structure": {"cell": {"a": 5.641, "c": 21.059}, "sites": [["K", "6c", 0, 0, 0.1986], ["Sr", "3a", 0, 0, 0], ["Cr", "6c", 0, 0, 0.4011], ["O", "6c", 0, 0, 0.3238], ["O", "18h", 0.1591, 0.8409, 0.5735]], "relaxed_in": "r²SCAN", "before_relaxation": {"source": "a calculated one from the Materials Cloud three-dimensional crystals database, as copied in the data set Massive Atomic Diversity", "space_group": "R-3m", "cell": {"a": 5.611, "c": 20.929}, "sites": [["K", "6c", 0, 0, 0.1987], ["Sr", "3a", 0, 0, 0], ["Cr", "6c", 0, 0, 0.4008], ["O", "6c", 0, 0, 0.323], ["O", "18h", 0.1603, 0.8397, 0.5736]]}}, "values": {"formation_energy_eV_per_atom": -2.345, "energy_above_hull_meV_per_atom": 0, "cohesive_energy_eV_per_atom": 4.9, "band_gap_eV": 3.14, "gap_is_direct": false, "least_direct_gap_eV": 3.29, "density_g_per_cm3": 3.41, "volume_Å3_per_atom": 14.88, "magnetic_order": "none", "dimensions_of_bonding": 3, "is_polar": false, "nearest_neighbours_Å": {"Cr–O": 1.63, "Sr–O": 2.6, "K–O": 2.64}, "neighbours": {"K": "10 O (1 at 2.64, 3 at 2.80 and 6 at 2.95 Å)", "Sr": "12 O (6 at 2.60 and 6 at 3.26 Å) [distorted SrO₁₂ icosahedron]", "Cr": "4 O (1 at 1.63 and 3 at 1.64 Å) [CrO₄ tetrahedron]", "O1": "1 Cr at 1.63 Å, 1 K at 2.64 Å and 3 Sr at 3.26 Å", "O2": "1 Cr at 1.64 Å, 1 Sr at 2.60 Å and 3 K (1 at 2.80 and 2 at 2.95 Å)"}, "shortest_distances_of_other_pairs_Å": {"K–K": 3.52, "K–Cr": 3.55, "Sr–Cr": 3.56}, "lowest_mixture_of_other_formulas": [{"formula": "K2CrO4", "space_group": "Pnma", "share_of_atoms": 0.538, "formation_energy_eV_per_atom": -2.149, "structure_is_from": "the Materials Project"}, {"formula": "SrCrO4", "space_group": "P2_1/c", "share_of_atoms": 0.462, "formation_energy_eV_per_atom": -2.553, "structure_is_from": "the Materials Project"}], "energy_above_that_mixture_meV_per_atom": -10}, "notes_on_the_results": {"notes": ["A learned potential took the relaxation's first steps, and DFT finished it. Its relaxation looked for no distortion of lower symmetry, except any that an order of spins or orbitals brings. A separate calculation of its harmonic phonons, in the same method, gave an imaginary mode. That may mean that the crystal would distort at 0 K. These values are for the structure as given.", "Through its 12 O, Sr shares edges with 6 Sr and 6 Cr. Through its 4 O, Cr shares edges with 3 Sr. That count leaves out K.", "The formation energy is relative to bcc K, fcc Sr (ferromagnetic in r²SCAN, unlike the real metal; the moments lower that metal by about 8 meV per Sr atom), antiferromagnetic bcc Cr and O₂ molecules.", "The relaxed crystal is itself among the listed phases, one from our own calculations.", "No moments survive from a start with parallel spins.", "The band gap is indirect, from Γ to the zone-boundary point k = (0.5, 0, 0.5). The least direct gap lies at Γ. Here k is in the reciprocal axes of the conventional cell."]}, "run_times": {"relaxation_and_ground_state": ["r²SCAN single point, 2 runs (13 atoms): 13 s (4×4×4 k-mesh, spin-polarised) and 13 s (196 k-points) on 4 vCPUs (AMD EPYC).", "r²SCAN relaxation (13 atoms, 4×4×4 k-mesh, 6 steps): 15 s on 4 vCPUs (AMD EPYC).", "r²SCAN single point with band energies, 3 runs (13 atoms, 4×4×4 k-mesh): from 7 s (bands at 11 k-points) to 16 s (bands at 51 k-points) on 4 vCPUs (AMD EPYC), summing to 33 s.", "Together these used 4.9 vCPU-minutes."]}}